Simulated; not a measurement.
{"formula": "Ge4SeS3", "space_group": "P-1", "property": "a dopant's or impurity's charge states, levels and formation energy", "of": {"defect": "interstitial C"}, "series": ["Guests between the atoms in Ge4SeS3 (P-1)", "C between the atoms in different crystals"], "results": {"r²SCAN+rVV10": {"method": {"name": "r²SCAN+rVV10 supercell at one k-point, searched from several starting structures in PBEsol, corrected for its size, and set against HSE06's band edges, with the energies of the states that are stable or nearly so from a larger supercell of 144 atoms at four k-points", "program": "VASP 6.6.1 for the supercells and the alignment of the band edges, and our DFT code for the host's permittivities, gap in HSE06 and competing phases, with our own scripts for the search, the relaxations and the size correction", "known_error": "As it's run here, against 10 measured levels of interstitials (all in Si or Ge), this method was 0.08 eV off on average, or 7% of the gap (18% at worst), where guessing mid-gap is 27% off. Any that it didn't find in the gap (2) count as at its edge. That passed our mark. The tests of the method as it's run here weren't blind: the calculation, and our rules for which values count, were refined after results on those cases had been seen, though nothing was fitted to them. Formation energies were checked only for 8 interstitial 3d metals in Si, and were 0.43 eV (16%) from measured ones on average, and mostly too low.", "formation_energies": "They are VASP's, all raised by 0.06 eV, which is our DFT code's difference from it on single points at a charge of −2, each with its own elements. That is because VASP's PAW files here are lighter."}, "values": {"host_band_gap_in_HSE06_eV": 1.62, "stable_charges": [2, 1, 0, -1, -2], "transition_levels": [{"charges": "+2/+1", "above_valence_band_eV": 0.24, "below_conduction_band_eV": 1.38}, {"charges": "+1/0", "above_valence_band_eV": 0.44, "below_conduction_band_eV": 1.17}, {"charges": "0/-1", "above_valence_band_eV": 0.47, "below_conduction_band_eV": 1.15}, {"charges": "-1/-2", "above_valence_band_eV": 0.58, "below_conduction_band_eV": 1.04}], "formation_energy_with_fermi_level_at_valence_band_top_eV": {"+4": 3.6, "+2": 2.73, "+1": 2.97, "0": 3.41, "-1": 3.88, "-2": 4.46}, "formation_energy_with_fermi_level_in_mid_gap_eV": 2.85, "growth_for_these_energies": {"favours_the_defect": "most", "chemical_potentials_from_elements_at_0_K_eV": {"C": 0.0}, "in_equilibrium_with": ["elemental C"]}, "unpaired_electrons": {"+2": 0, "+1": 1, "0": 0, "-1": 1, "-2": 0}}, "bader_charges": {"method": "Bader's partition of r²SCAN+rVV10's density in our DFT code, on VASP's structures and spins, in units of e. They are usually much smaller than formal charges.", "by_the_cell's_charge": {"+2": {"guest": -0.94, "nearest_neighbours": [{"element": "Ge", "count": 3, "mean_charge": 1.17, "in_the_perfect_crystal": 0.84}, {"element": "S", "count": 1, "mean_charge": -0.37, "in_the_perfect_crystal": -0.86}]}, "+1": {"guest": -1.0, "nearest_neighbours": [{"element": "Ge", "count": 3, "mean_charge": 1.05, "in_the_perfect_crystal": 0.82}, {"element": "S", "count": 1, "mean_charge": -0.35, "in_the_perfect_crystal": -0.86}]}, "0": {"guest": -1.08, "nearest_neighbours": [{"element": "Ge", "count": 3, "mean_charge": 0.99, "in_the_perfect_crystal": 0.82}, {"element": "S", "count": 1, "mean_charge": -0.4, "in_the_perfect_crystal": -0.86}]}, "−1": {"guest": -1.09, "nearest_neighbours": [{"element": "Ge", "count": 1, "mean_charge": 0.88, "in_the_perfect_crystal": 0.86}, {"element": "S", "count": 1, "mean_charge": -0.35, "in_the_perfect_crystal": -0.86}]}, "−2": {"guest": -1.15, "nearest_neighbours": [{"element": "Ge", "count": 3, "mean_charge": 0.8, "in_the_perfect_crystal": 0.82}, {"element": "S", "count": 1, "mean_charge": -0.46, "in_the_perfect_crystal": -0.86}]}}}, "second_code": {"method": "Our DFT code repeated the stable states in r²SCAN+rVV10 as single points on VASP's structures and spins, with its own PAW files and its own energies of the elements. It then searched each for a lower electronic state, with the spin free and the atoms held. The structures, the band edges, any change in a larger supercell and any hydrogen-like estimate are taken from the first calculation, so those aren't checked.", "levels_above_valence_band": {"(+2/+1)": {"VASP_eV": 0.24, "dft_eV": 0.25, "difference_as_percent_of_the_gap": 0.4}, "(+1/0)": {"VASP_eV": 0.44, "dft_eV": 0.45, "difference_as_percent_of_the_gap": 0.2}, "(0/−1)": {"VASP_eV": 0.47, "dft_eV": 0.48, "difference_as_percent_of_the_gap": 0.8}, "(−1/−2)": {"VASP_eV": 0.58, "dft_eV": 0.59, "difference_as_percent_of_the_gap": 0.4}}, "formation_energy_from_the_elements_in_mid_gap": {"VASP_eV": 2.79, "dft_eV": 2.85, "difference_as_percent": 2.2}, "search_by_charge": {"+2": "It found no state more than 0.05 eV lower.", "+1": "It found no state more than 0.05 eV lower.", "0": "It found no state more than 0.05 eV lower.", "−1": "It found no state more than 0.05 eV lower.", "−2": "It found no state more than 0.05 eV lower."}}, "g0w0": {"method": "Our DFT code ran G₀W₀ from r²SCAN, without spin–orbit coupling, on the host's own cell, with a k-mesh of 3×3×2, and on the defect's closed shells, with the supercell's 64 sites and one k-point. A closed shell's quasiparticle gives the level with the atoms held, and our own code corrects that for the cell's size, taking its charge as a point. VASP's energy of the relaxation that follows is added where an electron leaves, and subtracted where one arrives. A level that takes several electrons at once is the mean of its steps. These levels weren't converged in the cell's size or checked against measurements, and a d or f level can depend strongly on the functional from which G₀W₀ starts.", "host's_gap_eV": 1.77, "levels": {"(+2/+1)": {"r²SCAN+rVV10's_level_as_percent_of_HSE06's_gap": 15, "G₀W₀'s_level_above_its_valence_band_eV": 0.38, "as_percent_of_its_gap": 22, "steps": [{"from_charge": 2, "to_charge": 1, "G₀W₀'s_level_with_the_atoms_held_eV": 1.04, "r²SCAN+rVV10's_relaxation_energy_eV": 0.67, "change_in_a_larger_supercell_eV": 0.01}]}, "(+1/0)": {"r²SCAN+rVV10's_level_as_percent_of_HSE06's_gap": 27, "G₀W₀'s_level_above_its_valence_band_eV": 0.5, "as_percent_of_its_gap": 28, "steps": [{"from_charge": 0, "to_charge": 1, "G₀W₀'s_level_with_the_atoms_held_eV": 0.28, "r²SCAN+rVV10's_relaxation_energy_eV": 0.21, "change_in_a_larger_supercell_eV": 0.01}]}}}}, "HSE06": {"method": {"name": "HSE06 supercell at one k-point, with the atoms relaxed from where r²SCAN+rVV10 left them after a search in PBEsol, and corrected for its size, with r²SCAN+rVV10's changes of energy in a larger supercell of 144 atoms at four k-points", "program": "Our DFT code, after the semilocal runs in VASP 6.6.1, with our own scripts for the search, the relaxations and the size correction", "known_error": "As it's run here, against 9 measured levels of interstitials (all in Si or Ge), this method was 0.13 eV off on average, or 12% of the gap (28% at worst), where guessing mid-gap is 26% off. Any that it didn't find in the gap (2) count as at its edge. That missed our pass mark, since it lacked over a fifth of the levels. It gave no value for 1 more. The tests of the method as it's run here weren't blind: the calculation, and our rules for which values count, were refined after results on those cases had been seen, though nothing was fitted to them."}, "values": {"host_band_gap_eV": 1.64, "stable_charges": [2, 1, 0, -2], "further_charges_may_be_stable": true, "transition_levels": [{"charges": "+2/+1", "above_valence_band_eV": 0.38, "below_conduction_band_eV": 1.26}, {"charges": "+1/0", "above_valence_band_eV": 0.41, "below_conduction_band_eV": 1.23}, {"charges": "0/-2", "above_valence_band_eV": 0.63, "below_conduction_band_eV": 1.01}]}}, "DD-RSH-CAM": {"method": {"name": "DD-RSH-CAM supercell at one k-point, with the atoms relaxed from where r²SCAN+rVV10 left them after a search in PBEsol, and corrected for its size, with r²SCAN+rVV10's changes of energy in a larger supercell of 144 atoms at four k-points", "program": "Our DFT code, after the semilocal runs in VASP 6.6.1, with our own scripts for the search, the relaxations and the size correction", "known_error": "As it's run here, against 9 measured levels of interstitials (all in Si or Ge), this method was 0.23 eV off on average, or 20% of the gap (54% at worst), and mostly too high, where guessing mid-gap is 26% off. Any that it didn't find in the gap (2) count as at its edge. That missed our pass mark, since it lacked over a fifth of the levels. It gave no value for 1 more. The tests of the method as it's run here weren't blind: the calculation, and our rules for which values count, were refined after results on those cases had been seen, though nothing was fitted to them."}, "values": {"host_band_gap_eV": 1.57, "stable_charges": [2, 1, 0, -2], "further_charges_may_be_stable": true, "transition_levels": [{"charges": "+2/+1", "above_valence_band_eV": 0.37, "below_conduction_band_eV": 1.2}, {"charges": "+1/0", "above_valence_band_eV": 0.44, "below_conduction_band_eV": 1.13}, {"charges": "0/-2", "above_valence_band_eV": 0.63, "below_conduction_band_eV": 0.94}]}}}, "formation_energy_from_the_elements_in_mid_gap": {"about": "The guest comes from its element at 0 K, and any atom that it replaces returns to its own, so no compound limits their chemical potentials. The Fermi level is in the middle of HSE06's gap, and each method has its own lowest charge there. The elements have r²SCAN's structures and magnetic orders in each method, but for weak moments and moves worth under 0.05 eV, and any change that r²SCAN found in a larger supercell is added in each. Unless it's noted otherwise, the r²SCAN and rev-vdW-DF2 values are VASP's, shifted by our DFT code's difference from it on single points in r²SCAN. The HSE06 value comes from the same code and supercells as its levels, with no dispersion forces. The rev-vdW-DF2 value comes from single points in VASP on r²SCAN's structures and spins, at each charge within 0.5 eV of the lowest in r²SCAN. HSE06's and rev-vdW-DF2's formation energies haven't been checked against measurements.", "r²SCAN+rVV10": {"program": "VASP, shifted towards our DFT code", "charge": -2, "energy_eV": 2.85}, "HSE06": {"program": "our DFT code", "charge": -2, "energy_eV": 3.03, "by_charge_with_fermi_level_at_valence_band_top_eV": {"+2": 2.63, "+1": 3.01, "0": 3.42, "−2": 4.67}}, "rev-vdW-DF2": {"program": "VASP, shifted towards our DFT code", "charge": -2, "energy_eV": 2.78}, "agreement": {"on_the_sign": "they agree", "spread_eV": 0.25, "spread_as_percent_of_the_mean_size": 9}}, "explaining_quantities": {"about": "These are for the first supercell, and the charges that came out stable, except those whose energy is only an estimate. Each functional relaxes from the last one's structure, and stops once it's predicted to gain under 8 meV more (16 in r²SCAN, after its first step), so distances may be a few hundredths of an Å off its own minimum, or still the last one's. One k-point can split bonds that should be equal, by as much as 6% for a soft centre in a narrow gap, and so a splitting of that size doesn't show a real distortion. A guest's move off its site may be false too. Orbitals are Kohn–Sham ones at the supercell's one k-point, which misses the band edges, and count from that functional's own valence-band top with no correction for the cell's charge, so they aren't transition levels. The nearest atoms needn't all be bonded.", "host_band_edges_on_r²SCAN+rVV10's_structure_with_the_mean_potentials_aligned": {"r²SCAN+rVV10": {"valence_band_top_eV": 0.0, "conduction_band_bottom_eV": 1.24}, "HSE06": {"valence_band_top_eV": -0.19, "conduction_band_bottom_eV": 1.43}}, "host_static_permittivity_in_r²SCAN_principal_values": [16.8, 17.2, 20.9], "r²SCAN+rVV10": {"moments_and_shares": "within VASP's atomic spheres", "by_charge": {"+2": {"nearest_atoms_Å": {"S": [1.8], "Ge": [2.05, 2.06, 2.16]}, "largest_move_of_a_host_atom_Å": 0.46, "the_cell's_moment_μB": 0, "highest_filled_orbital": {"eV": -0.25, "percent_on_the_guest": 4}, "lowest_empty_orbital": {"eV": 0.86, "percent_on_the_guest": 12}}, "+1": {"nearest_atoms_Å": {"S": [1.76], "Ge": [2.0, 2.11, 2.11]}, "largest_move_of_a_host_atom_Å": 0.55, "the_cell's_moment_μB": 1, "moment_on_the_guest_μB": 0.14, "highest_filled_orbital": {"eV": 0.03, "percent_on_the_guest": 13}, "lowest_empty_orbital": {"eV": 0.43, "percent_on_the_guest": 15}}, "0": {"nearest_atoms_Å": {"S": [1.78], "Ge": [1.99, 2.09, 2.09]}, "largest_move_of_a_host_atom_Å": 0.56, "the_cell's_moment_μB": 0, "highest_filled_orbital": {"eV": 0.22, "percent_on_the_guest": 13}, "lowest_empty_orbital": {"eV": 1.24, "percent_on_the_guest": 4}}, "-1": {"nearest_atoms_Å": {"S": [1.72], "Ge": [2.04, 2.11, 2.11]}, "largest_move_of_a_host_atom_Å": 1.22, "the_cell's_moment_μB": 1, "moment_on_the_guest_μB": 0.09, "highest_filled_orbital": {"eV": 0.13, "percent_on_the_guest": 8}, "lowest_empty_orbital": {"eV": 0.35, "percent_on_the_guest": 9}}, "-2": {"nearest_atoms_Å": {"S": [1.74], "Ge": [2.0, 2.1, 2.11]}, "largest_move_of_a_host_atom_Å": 1.21, "the_cell's_moment_μB": 0, "highest_filled_orbital": {"eV": 0.21, "percent_on_the_guest": 9}, "lowest_empty_orbital": {"eV": 1.4, "percent_on_the_guest": 0}}}}, "HSE06": {"moments_and_shares": "Hirshfeld's and Voronoi's, in our DFT code", "by_charge": {"+2": {"nearest_atoms_Å": {"S": [1.78], "Ge": [2.01, 2.04, 2.15]}, "largest_move_of_a_host_atom_Å": 0.47, "the_cell's_moment_μB": 0, "highest_filled_orbital": {"eV": -0.27, "percent_on_the_guest": 5}, "lowest_empty_orbital": {"eV": 1.44, "percent_on_the_guest": 7}}, "+1": {"nearest_atoms_Å": {"S": [1.76], "Ge": [2.0, 2.11, 2.11]}, "largest_move_of_a_host_atom_Å": 0.56, "the_cell's_moment_μB": 1, "moment_on_the_guest_μB": 0.19, "highest_filled_orbital": {"eV": 0.02, "percent_on_the_guest": 13}, "lowest_empty_orbital": {"eV": 0.77, "percent_on_the_guest": 16}}, "0": {"nearest_atoms_Å": {"S": [1.77], "Ge": [1.98, 2.09, 2.1]}, "largest_move_of_a_host_atom_Å": 0.56, "the_cell's_moment_μB": 0, "highest_filled_orbital": {"eV": 0.21, "percent_on_the_guest": 14}, "lowest_empty_orbital": {"eV": 1.68, "percent_on_the_guest": 2}}, "-2": {"nearest_atoms_Å": {"S": [1.75], "Ge": [2.0, 2.08, 2.09]}, "largest_move_of_a_host_atom_Å": 1.22, "the_cell's_moment_μB": 0, "highest_filled_orbital": {"eV": 0.2, "percent_on_the_guest": 10}, "lowest_empty_orbital": {"eV": 1.81, "percent_on_the_guest": 0}}}}, "DD-RSH-CAM": {"moments_and_shares": "Hirshfeld's and Voronoi's, in our DFT code", "by_charge": {"+2": {"nearest_atoms_Å": {"S": [1.78], "Ge": [2.02, 2.05, 2.15]}, "largest_move_of_a_host_atom_Å": 0.47, "the_cell's_moment_μB": 0, "highest_filled_orbital": {"eV": -0.25, "percent_on_the_guest": 5}, "lowest_empty_orbital": {"eV": 1.39, "percent_on_the_guest": 7}}, "+1": {"nearest_atoms_Å": {"S": [1.76], "Ge": [2.0, 2.11, 2.11]}, "largest_move_of_a_host_atom_Å": 0.57, "the_cell's_moment_μB": 1, "moment_on_the_guest_μB": 0.18, "highest_filled_orbital": {"eV": 0.04, "percent_on_the_guest": 12}, "lowest_empty_orbital": {"eV": 0.83, "percent_on_the_guest": 15}}, "0": {"nearest_atoms_Å": {"S": [1.77], "Ge": [1.99, 2.09, 2.1]}, "largest_move_of_a_host_atom_Å": 0.56, "the_cell's_moment_μB": 0, "highest_filled_orbital": {"eV": 0.22, "percent_on_the_guest": 13}, "lowest_empty_orbital": {"eV": 1.64, "percent_on_the_guest": 2}}, "-2": {"nearest_atoms_Å": {"S": [1.75], "Ge": [2.0, 2.08, 2.09]}, "largest_move_of_a_host_atom_Å": 1.22, "the_cell's_moment_μB": 0, "highest_filled_orbital": {"eV": 0.2, "percent_on_the_guest": 9}, "lowest_empty_orbital": {"eV": 1.76, "percent_on_the_guest": 0}}}}}, "structure": {"host": {"relaxed_in": "r²SCAN+rVV10", "relaxed_by": "our DFT code", "cell": {"a": 5.773, "b": 5.773, "c": 11.269, "alpha": 101.96, "beta": 101.63, "gamma": 101.46}, "sites": [["Ge", "2i", 0.1141, 0.2519, 0.1172], ["Ge", "2i", 0.2436, 0.6238, 0.6297], ["Ge", "2i", 0.2426, 0.8629, 0.371], ["Ge", "2i", 0.3783, 0.2491, 0.8775], ["Se", "2i", 0.299, 0.2985, 0.3499], ["S", "2i", 0.1939, 0.2135, 0.657], ["S", "2i", 0.2077, 0.6946, 0.1495], ["S", "2i", 0.2966, 0.8087, 0.8512]], "starting_structure": "an ordered model of a disordered alloy, made by putting other elements into a structure from the Materials Project or the Crystallography Open Database and relaxing it with the learned potential PET-OMat"}, "defect_in_r²SCAN+rVV10": {"supercell_vectors_Å": [[2.353, -11.303, 0.0], [-11.546, -0.059, -0.001], [-3.515, 2.827, -10.665]], "the_16_nearest_atoms_from_the_guest_by_charge_Å": {"+2": [["S", 1.25, -0.99, 0.83], ["Ge", 0.37, -0.23, -2.01], ["Ge", -1.87, -0.31, 0.81], ["Ge", 0.25, 2.09, 0.5], ["S", -2.15, 1.95, 0.9], ["S", 0.29, -2.46, -2.32], ["S", 2.52, 0.49, -2.23], ["S", 0.79, 1.82, 2.86], ["Ge", 1.04, -0.51, 3.29], ["Se", -1.45, -0.95, 3.09], ["Ge", 3.72, -0.4, 0.33], ["S", -3.29, 0.5, -2.23], ["Ge", -2.18, -2.77, -1.96], ["S", -0.76, -3.88, 0.84], ["S", -0.46, 0.52, -4.03], ["S", -1.01, 3.38, -2.23]], "+1": [["S", 1.18, -0.97, 0.88], ["Ge", 0.34, -0.24, -1.96], ["Ge", 0.02, 2.05, 0.47], ["Ge", -1.98, -0.49, 0.52], ["S", -2.34, 1.86, 0.83], ["S", 0.09, -2.46, -2.31], ["S", 2.46, 0.47, -2.3], ["Ge", 0.71, -0.61, 3.29], ["S", -1.62, -0.96, 2.86], ["Se", 0.56, 1.89, 2.93], ["Ge", 1.36, -3.72, 0.56], ["Ge", 3.94, -0.6, 0.66], ["S", 3.57, 1.79, 0.87], ["S", -1.04, -3.9, 0.86], ["Ge", -2.42, -2.71, -1.99], ["S", -3.48, 0.53, -2.25]], "0": [["S", 1.2, -0.97, 0.88], ["Ge", 0.35, -0.24, -1.94], ["Ge", -1.97, -0.57, 0.43], ["Ge", 0.08, 2.06, 0.38], ["S", -2.35, 1.86, 0.79], ["S", -1.61, -0.97, 2.82], ["Ge", 0.71, -0.58, 3.27], ["S", 0.1, -2.46, -2.35], ["S", 2.47, 0.48, -2.33], ["Se", 0.57, 1.9, 2.89], ["Ge", 1.38, -3.65, 0.56], ["Ge", 3.89, -0.6, 0.63], ["S", 3.57, 1.8, 0.84], ["S", -1.03, -3.88, 0.84], ["Ge", -2.41, -2.71, -2.01], ["Se", -0.55, 0.49, -4.11]], "-1": [["S", -1.02, 0.86, 1.08], ["Ge", -0.6, 0.47, -1.89], ["Ge", 2.0, 0.46, 0.46], ["Ge", 0.02, -2.05, 0.51], ["S", 0.34, -2.63, -1.8], ["S", 2.64, 0.2, -1.82], ["S", -0.81, 2.92, -1.65], ["S", -3.05, 0.17, -1.61], ["Se", -2.51, -2.58, 0.49], ["Ge", -1.16, 3.38, 0.71], ["Se", 2.0, 3.02, 0.48], ["Ge", -3.58, 0.5, 0.72], ["Se", 3.16, -2.52, 0.45], ["Ge", 2.72, -2.23, -2.09], ["Ge", 1.81, -1.52, 3.4], ["Se", -1.45, -1.19, 3.75]], "-2": [["S", -0.97, 0.86, 1.16], ["Ge", -0.56, 0.43, -1.87], ["Ge", 0.02, -2.03, 0.55], ["Ge", 1.99, 0.42, 0.56], ["S", 2.65, 0.17, -1.76], ["S", 0.35, -2.65, -1.77], ["S", -0.81, 2.89, -1.57], ["S", -3.03, 0.16, -1.53], ["Ge", -1.16, 3.33, 0.78], ["Ge", -3.51, 0.49, 0.81], ["Se", 1.99, 3.01, 0.54], ["Se", -2.53, -2.58, 0.56], ["Ge", 2.72, -2.24, -2.04], ["Se", 3.17, -2.56, 0.5], ["Ge", 1.83, -1.53, 3.44], ["Ge", 1.5, 3.44, -1.91]]}}}, "notes": {"on all the methods": ["Charges from +4 to −2 were calculated, in a supercell of 64 atoms whose images lie 11.5 Å apart. There, at one mean-value k-point, away from Γ, VASP relaxed 268 defect structures with PBEsol, and then, with r²SCAN+rVV10, the best at each charge that the defect held. A relaxation stops, often at its first step in the second functional, once it is predicted to gain under 4 meV more in the first or 8 meV in the second (16 after its first step), and that gain is counted. One that runs out of steps may have up to 50 meV left. The size correction (after Kumagai and Oba) uses a static permittivity of 17 to 21 by axis. Of the structures in PBEsol, 132 began from random places, at charges of +3, +2, +1, 0, −1 and −2, and five of these came to no usable end. An earlier best structure at each such charge was also relaxed further in PBEsol, towards a tolerance of 0.2 meV. Where PBEsol left other forms near the best there, the lowest few were relaxed in r²SCAN+rVV10 too. Last, eight in PBEsol began from the best structure of a nearby charge. That stage, with its finds carried to nearby charges, lowered the first supercell's own state by 0.21 eV at +3. Since the first supercell's size can decide between close structures, one more of them, at a charge of +1, was relaxed in r²SCAN+rVV10 in a larger one too. No clearly lower state came of that.", "Only its likeliest places and some random ones were calculated, so a lower one may have been missed.", "A guest that takes a host atom's site, and leaves that atom between the others, can count as this defect too, but the search often misses such forms. The values aren't compared with those of the two as separate defects, which may cost less.", "Only the nearest neighbours are listed, so longer bonds may be left out.", "Every value leaves out spin–orbit coupling, which in r²SCAN+rVV10 hardly changes the host's gap.", "The host was relaxed with its symmetry kept. On a coarser k-mesh that both codes took, VASP's gap with the supercell's PAW files differs from our DFT code's in HSE06 by +0.005 eV (+0.3%), and in DD-RSH-CAM by +0.045 eV (+2.9%). The conduction-band bottom is set by our DFT code's gap, so depths below it from VASP's cells would change by as much against VASP's own.", "DD-RSH-CAM's share of exact exchange comes from the electronic permittivity in r²SCAN, and wasn't made self-consistent. Fitted to the screening in the random-phase approximation on r²SCAN's bands, its inverse range is 1.26 Å⁻¹.", "The search can still miss a lower structure. In 91 settled defects of a random sample, twelve further random starting structures at each charge that they held lowered the least energy at some Fermi level by over 0.1 eV in 11, in r²SCAN's first supercell. The median of those falls was 0.4 eV (17% of the gap), and the largest 1.9 eV. Counting unstable charges too, 27 of 424 states fell by over 0.1 eV. This record's search had one more round than was tested there, and how often that still misses a structure wasn't measured.", "At a charge of +3, the search's last stage replaced its earlier state, for a gain of under 0.5 eV. That earlier state could still be the lower in a larger supercell or a hybrid.", "To scale any error here, 0.1 eV is 6.2% of this crystal's gap in HSE06. The tests and other runs of ours that the methods' notes cite mostly used earlier builds of the programs."], "on r²SCAN+rVV10": ["Aligned by the mean electrostatic potential, HSE06's valence-band top lies 0.19 eV below r²SCAN+rVV10's, and its conduction-band bottom 0.19 eV above r²SCAN+rVV10's, whose gap is 1.24 eV with the supercell's settings. Unless it is said below, a deep level stays put while those edges move, so its depth changes by that edge's shift.", "With r²SCAN+rVV10, VASP also relaxed the states that are stable or nearly so in a larger supercell, of 144 atoms whose images lie 15.3 Å apart, and corrected them likewise. That changed their energies by +0.12 eV at +2, +0.13 eV at +1, +0.14 eV at 0, +0.01 eV at −1 and −0.09 eV at −2. In that cell they and the perfect crystal were last relaxed with four k-points in place of one, which by itself changed their energies by up to 0.07 eV. The results include those changes, while the structures and the relaxation that follows a capture are the first cell's. Any other charge takes the change of the nearest one that was repeated. Counting from the valence-band top, the first cell alone gave (+2/+1) at 0.23 eV; (+1/0) at 0.43 eV; (0/−1) at 0.60 eV; (−1/−2) at 0.68 eV. A still larger cell might move (0/−1) by up to as much again, either way.", "At a charge of +2, it has 1 S at 1.80 Å and 3 Ge at 2.05 to 2.16 Å. At a charge of +1, with one unpaired electron and 51% of the atoms' spin on one C and two Ge, it has 1 S at 1.76 Å and 3 Ge at 2.00 to 2.11 Å. At a charge of 0, it has 1 S at 1.78 Å and 3 Ge at 1.99 to 2.09 Å. At a charge of −1, with one unpaired electron and 46% of the atoms' spin on one S, one C and two Ge, it has 1 S at 1.72 Å and 1 Ge at 2.04 Å, and one S atom has moved 1.2 Å away from it. At a charge of −2, it has 1 S at 1.74 Å and 3 Ge at 2.00 to 2.11 Å, and one S atom has moved 1.2 Å away from it.", "The atoms then move, by 1.6 amu^½ Å in mass-weighted distance, and give 0.19 eV to phonons, so the emission peaks at 0.85 eV. Of that relaxation, 0.07 eV is the correction for the cell's size, mostly for the ions' polarisation beyond it. The motion and its forces are only those within the cell. By the forces that set off that motion, the phonons' mean energy is 47 meV, and so the Huang–Rhys factor is 3.9. That makes the band 0.22 eV wide at half its height in the cold, and 0.26 eV at 300 K. The two states' parabolas cross 0.97 eV up, which is the classical barrier to capture without light. Any error in HSE06's gap passes into these energies. Stiff modes rule the phonons' mean energy, so the Huang–Rhys factor is a lower bound. In our tests of an earlier version of this method in GaN, emission peaks were 0.15 to 0.9 eV too low, or 4 to 26% of its gap.", "That near the valence-band top, and at so high a charge, (+2/+1) may not lie in the gap at all, given the error of the correction for the cell's size.", "The charges +1, 0 and −1 are stable by 0.10 eV at most, which is within this method's error, so they may not all be stable.", "The chemical potentials rest on energies at 0 K in r²SCAN+rVV10, by our DFT code, of the elements, the host and any competing phases, each relaxed within its symmetry and searched for lower magnetic states in small cells. Those phases were picked from lists of known and predicted crystals by earlier calculations and learned potentials' estimates, so one may have been missed. Unmeasured cells that seem to be only the host with a little of the guest weren't counted."], "on HSE06": ["Our DFT code then relaxed the perfect cell and eight of the defect's structures in HSE06, on the same lattice but without dispersion forces. The perfect cell's atoms moved by up to 0.02 Å, which gained 0.02 eV, and the defect's structures were given the same moves beforehand. The valence-band top and the gap of 1.64 eV are HSE06's by our DFT code for the crystal's own cell, whose atoms were relaxed likewise, but on a k-mesh and with its symmetry kept. That widened the gap by 0.02 eV.", "At each structure's end our DFT code searched for a lower electronic state, with the net spin free. The atoms were held in that search, so it can miss a state that is lower only once they have moved. For the states that count it found none more than 0.03 eV lower.", "With r²SCAN+rVV10, VASP also relaxed the states that are stable or nearly so in a larger supercell, of 144 atoms whose images lie 15.3 Å apart, and corrected them likewise. That changed their energies by +0.12 eV at +2, +0.13 eV at +1, +0.14 eV at 0, +0.01 eV at −1 and −0.09 eV at −2. In that cell they and the perfect crystal were last relaxed with four k-points in place of one, which by itself changed their energies by up to 0.07 eV. HSE06 wasn't run in that cell, and its energies at those charges are given the same changes. A still larger cell might move a level by up to as much again, either way. Any other charge takes the change of the nearest one that was repeated.", "As the Fermi level rises through the gap, the defect's charge goes from +2 to +1, then 0, then −2. (+2/+1) lies 0.38 eV above the valence-band top and 1.26 eV below the conduction-band bottom. (+1/0) lies 0.41 eV above the valence-band top and 1.23 eV below the conduction-band bottom. (0/−2) lies 0.63 eV above the valence-band top and 1.01 eV below the conduction-band bottom. It takes more than one electron at once, but there the charge −1 lies 0.09 eV higher, so near that a negative U isn't shown.", "Counting from the valence-band top, the study from r²SCAN+rVV10's energies, in HSE06's gap of 1.62 eV on r²SCAN's structure, has (+2/+1) at 0.24 eV; (+1/0) at 0.44 eV; (0/−1) at 0.47 eV; (−1/−2) at 0.58 eV.", "At a charge of +2, it has 1 S at 1.78 Å and 3 Ge at 2.01 to 2.15 Å. At a charge of +1, with one unpaired electron and 47% of the atoms' spin on one C and two Ge, it has 1 S at 1.76 Å and 3 Ge at 2.00 to 2.11 Å. At a charge of 0, it has 1 S at 1.77 Å and 3 Ge at 1.98 to 2.10 Å. At a charge of −2, it has 1 S at 1.75 Å and 3 Ge at 2.00 to 2.09 Å, and one S atom has moved 1.2 Å away from it.", "At a charge of +4 it can rearrange, but the best such structure that was found misses being stable by 0.78 eV where it comes nearest: it has 2 S at 1.69 Å and 1 Se at 1.86 Å, and one Ge atom has moved 1.2 Å away from it.", "The defect's own relaxation in HSE06 gained 0.04 eV at +4, 0.02 eV at +3, 0.05 eV at +2, 0.01 eV at +1, 0.02 eV at 0, 0.02 eV at −1 and 0.02 eV at −2.", "The following capture's numbers are only for information, and aren't settled, since one of its two states isn't counted as stable. At a charge of 0 the defect can capture an electron from the conduction-band bottom, which frees 0.92 eV. Its luminescence isn't settled, since with the atoms held the charge of −1 didn't stay on the defect, so these numbers are only for information. The atoms then rearrange, by 17.2 amu^½ Å in mass-weighted distance, and give 0.85 eV to phonons, so the emission peaks at 0.07 eV. Of that relaxation, 0.02 eV is the correction for the cell's size, mostly for the ions' polarisation beyond it. The motion and its forces are only those within the cell. An atom moves by 1.5 Å or more, even to the nearest copy of the final structure. Any error in HSE06's gap passes into these energies. So this capture's relaxation probably includes a step from one well to another, which one pair of parabolas doesn't describe, and no phonon energy, Huang–Rhys factor, barrier or width is given. This capture is at the level (0/−1), 0.72 eV above the valence-band top and 0.92 eV below the conduction-band bottom. That isn't among the levels above, since the state at a charge of −1 misses being stable by 0.09 eV where it comes nearest. In that state, with one unpaired electron and 47% of the atoms' spin on one S, two Ge and one C, it has 1 S at 1.72 Å and 3 Ge at 2.05 to 2.10 Å, and one S atom has moved 1.2 Å away from it.", "The charge +1 is stable by only 0.01 eV, which is within this method's error, so it may not be stable at all."], "on DD-RSH-CAM": ["Our DFT code then relaxed the perfect cell and eight of the defect's structures in DD-RSH-CAM, on the same lattice but without dispersion forces. The perfect cell's atoms moved by up to 0.01 Å, which gained 0.01 eV, and the defect's structures were given the same moves beforehand. The valence-band top and the gap of 1.57 eV are DD-RSH-CAM's by our DFT code for the crystal's own cell, whose atoms were relaxed likewise, but on a k-mesh and with its symmetry kept. That widened the gap by 0.01 eV. DD-RSH-CAM's share of exact exchange falls from 100% at short range to 9% at long range, which is the inverse of the crystal's electronic permittivity, and is half way between at 0.4 Å.", "At each structure's end our DFT code searched for a lower electronic state, with the net spin free. The atoms were held in that search, so it can miss a state that is lower only once they have moved. For the states that count it found none more than 0.03 eV lower.", "With r²SCAN+rVV10, VASP also relaxed the states that are stable or nearly so in a larger supercell, of 144 atoms whose images lie 15.3 Å apart, and corrected them likewise. That changed their energies by +0.12 eV at +2, +0.13 eV at +1, +0.14 eV at 0, +0.01 eV at −1 and −0.09 eV at −2. In that cell they and the perfect crystal were last relaxed with four k-points in place of one, which by itself changed their energies by up to 0.07 eV. DD-RSH-CAM wasn't run in that cell, and its energies at those charges are given the same changes. A still larger cell might move a level by up to as much again, either way. Any other charge takes the change of the nearest one that was repeated.", "As the Fermi level rises through the gap, the defect's charge goes from +2 to +1, then 0, then −2. (+2/+1) lies 0.37 eV above the valence-band top and 1.20 eV below the conduction-band bottom. (+1/0) lies 0.44 eV above the valence-band top and 1.13 eV below the conduction-band bottom. (0/−2) lies 0.63 eV above the valence-band top and 0.94 eV below the conduction-band bottom. It takes more than one electron at once, but there the charge −1 lies 0.05 eV higher, so near that a negative U isn't shown.", "Counting from the valence-band top, the study from r²SCAN+rVV10's energies, in HSE06's gap of 1.6 eV, has (+2/+1) at 0.24 eV; (+1/0) at 0.44 eV; (0/−1) at 0.47 eV; (−1/−2) at 0.58 eV.", "At a charge of +2, it has 1 S at 1.78 Å and 3 Ge at 2.02 to 2.15 Å. At a charge of +1, with one unpaired electron and 46% of the atoms' spin on one C and two Ge, it has 1 S at 1.76 Å and 3 Ge at 2.00 to 2.11 Å. At a charge of 0, it has 1 S at 1.77 Å and 3 Ge at 1.99 to 2.10 Å. At a charge of −2, it has 1 S at 1.75 Å and 3 Ge at 2.00 to 2.09 Å, and one S atom has moved 1.2 Å away from it.", "At a charge of +4 it can rearrange, but the best such structure that was found misses being stable by 0.74 eV where it comes nearest: it has 2 S at 1.69 Å and 1 Se at 1.86 Å, and one Ge atom has moved 1.2 Å away from it.", "The defect's own relaxation in DD-RSH-CAM gained 0.03 eV at +4, 0.02 eV at +3, 0.04 eV at +2, 0.01 eV at +1, 0.01 eV at 0, 0.02 eV at −1 and 0.02 eV at −2.", "The following capture's numbers are only for information, and aren't settled, since one of its two states isn't counted as stable. At a charge of 0 the defect can capture an electron from the conduction-band bottom, which frees 0.89 eV. Its luminescence isn't settled, since with the atoms held the charge of −1 didn't stay on the defect, so these numbers are only for information. The atoms then rearrange, by 17.2 amu^½ Å in mass-weighted distance, and give 0.78 eV to phonons, so the emission peaks at 0.11 eV. An atom moves by 1.5 Å or more, even to the nearest copy of the final structure. Any error in DD-RSH-CAM's gap passes into these energies. So this capture's relaxation probably includes a step from one well to another, which one pair of parabolas doesn't describe, and no phonon energy, Huang–Rhys factor, barrier or width is given. This capture is at the level (0/−1), 0.68 eV above the valence-band top and 0.89 eV below the conduction-band bottom. That isn't among the levels above, since the state at a charge of −1 misses being stable by 0.05 eV where it comes nearest. In that state, with one unpaired electron and 45% of the atoms' spin on one S, two Ge and one C, it has 1 S at 1.72 Å and 2 Ge at 2.05 to 2.09 Å, and one S atom has moved 1.2 Å away from it.", "The charge +1 is stable by only 0.04 eV, which is within this method's error, so it may not be stable at all."]}, "run_times": ["HSE06 single point, with a search for lower states, in our DFT code, 2 runs (64 to 65 atoms): 303 to 696 s each on 8 vCPUs (AMD EPYC, Intel Xeon).", "HSE06 relaxation, with a search for lower states, in our DFT code, 9 runs (64 to 65 atoms): 393 to 2,219 s each on 8 vCPUs (AMD EPYC, Intel Xeon).", "HSE06 band edges of the host in our DFT code, 2 runs (16 atoms): 74 to 84 s each on 16 vCPUs (Intel Xeon).", "HSE06 relaxation of the host's own cell in our DFT code (16 atoms): 64 s on 8 vCPUs (Intel Xeon).", "DD-RSH-CAM single point, with a search for lower states, in our DFT code, 2 runs (64 to 65 atoms): 685 to 889 s each on 8 vCPUs (Intel Xeon).", "DD-RSH-CAM relaxation, with a search for lower states, in our DFT code, 9 runs (64 to 65 atoms): 283 to 6,209 s each on 8 vCPUs (AMD EPYC, Intel Xeon).", "DD-RSH-CAM band edges of the host in our DFT code, 2 runs (16 atoms): 119 to 123 s each on 16 vCPUs (Intel Xeon).", "DD-RSH-CAM relaxation of the host's own cell in our DFT code (16 atoms): 215 s on 8 vCPUs (Intel Xeon).", "HSE06 single point of a reference in our DFT code (4 atoms): 16 s on 8 vCPUs (AMD EPYC).", "r²SCAN+rVV10 single point, with a search for lower states, in our DFT code, 6 runs (64 to 65 atoms): 63 to 237 s each on 8 vCPUs (AMD EPYC, Intel Xeon).", "r²SCAN+rVV10 single point of a reference in our DFT code (4 atoms): 10 s on 8 vCPUs (Intel Xeon).", "G₀W₀ of the host in our DFT code (16 atoms): 107 s on 16 vCPUs (Intel Xeon).", "G₀W₀ of a doped supercell in our DFT code, 2 runs (65 atoms): 76 to 115 s each on 16 vCPUs (AMD EPYC, Intel Xeon)."]}